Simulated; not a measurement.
{"formula": "YNiTe2", "space_group": "P2/m", "property": "magnetic ground state among collinear orders", "method": {"name": "r²SCAN+rVV10", "program": "dft", "known_error": "On metals of V to Ni other than oxides and halides in our tests, it told rightly whether a magnet has a net moment or is an antiferromagnet in 82 of 96, made strong magnets' net moments 14% too large on average, and gave moments to 13 of 22 that have no magnetic order. Its competing phases and elements may have used any of our builds. Put on one zero, their energies agreed within 0.13 meV per atom in nine of ten, but about one magnetic run in fifty ended in another state."}, "notes": ["The moments are spins alone, and a site's is that within a sphere whose radius is about 0.4 of its atom's shortest bond.", "The values with spin–orbit coupling rest on a further run, with no atom moved and the spins started along c. All the others leave it out.", "Plain r²SCAN's moments in the antiferromagnetic metals that we tested were about right where the measured ones are large, but 1 to 2 μB too high where those are about 2 μB or less. Plain r²SCAN also gives moments, small or large, to many metals that have no magnetic order."], "caution": "Some of these results are doubtful; see the notes after them.", "values": {"magnetic_order": "antiferromagnetic", "kind_of_order_is_decided_in_this_method": false, "net_moment_μB_per_formula_unit": 0.0, "site_moments_μB": {"Ni": [0.32, -0.32]}, "with_spin_orbit": {"sizes_of_spin_moments_μB": {"Ni": 0.31}}, "without_it_on_the_same_k_points": {"sizes_of_spin_moments_μB": {"Ni": 0.32}}, "list_of_orders": [{"order": "the ground state's order (spins opposed in all of the Ni–Ni pairs at 3.32 Å, all at 4.26 Å, all at 4.95 Å and none at 5.43 Å)", "energy_meV_per_magnetic_atom": -2.2}, {"order": "spins opposed in all of the Ni–Ni pairs at 3.32 Å, none at 4.26 Å, all at 4.95 Å and all at 5.43 Å", "energy_meV_per_magnetic_atom": -1.5}, {"order": "spins opposed in all of the Ni–Ni pairs at 3.32 Å, all at 4.26 Å, all at 4.95 Å and all at 5.43 Å", "energy_meV_per_magnetic_atom": -0.9}, {"order": "spins opposed in none of the Ni–Ni pairs at 3.32 Å, none at 4.26 Å, all at 4.95 Å and none at 5.43 Å", "energy_meV_per_magnetic_atom": -0.9}, {"order": "no moments", "energy_meV_per_magnetic_atom": 0}]}, "structure": {"cell": {"a": 6.559, "b": 4.284, "c": 7.355, "beta": 89.8}, "sites": [["Y", "1a", 0, 0, 0], ["Y", "1f", 0, 0.5, 0.5], ["Ni", "2m", 0.3246, 0, 0.6686], ["Te", "2m", 0.2818, 0, 0.3299], ["Te", "2n", 0.2762, 0.5, 0.8374]], "relaxed_in": "r²SCAN+rVV10", "starting_structure": "a calculated one from the Alexandria database"}, "ground_state": {"method": "r²SCAN+rVV10", "program": "dft", "energy_above_hull_meV_per_atom": 133}, "notes_on_the_results": {"notes": ["By their coarse meshes of k-points, the list's energies can be several meV off.", "The magnetic order is undecided, since the lowest states are too close to rank with confidence. The values are for one of them. Spins are opposed in all of the Ni–Ni pairs at 3.38 Å and in all at 4.28 Å. The spins form (011) layers 1.2 to 2.5 Å apart, two up and two down. DFT often gives a metal weak moments that the real one lacks, so this one's may not be real.", "This is the lowest state found from 17 collinear starts. The list's distances and energies, per Ni, are from rougher runs with fewer k-points, on the structure relaxed from parallel spins. With the two compared states relaxed and with the full k-points, this state lies 2.9 meV per Ni below the state without moments. The list leaves out further states, from −0.8 up."]}}